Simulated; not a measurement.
{"formula": "K6FeCl8", "space_group": "Immm", "property": "effective masses", "method": {"name": "r²SCAN+U+rVV10 without spin–orbit coupling or phonons, as the bare bands' conductivity masses, averaged over each edge's carriers at 300 K", "program": "The DFT code and BoltzTraP2 26.3.1"}, "notes": ["A carrier's mass is the harmonic mean over directions.", "The distance to the next band is the least at one k-point, among the states within 0.1 eV of the edge.", "A density-of-states mass is that of one band with both spins which would hold as many carriers.", "The moments are held in their order, which a real crystal may have lost at 300 K. Another order, even of nearly the same energy, can halve or double a heavy mass.", "Values are capped at 50 mₑ. A heavier mass is only rough, and the interpolation's noise can make it far too light.", "These masses can depend strongly on the U, and with the same U two codes differed by a quarter in one of our tests. Real carriers in such a crystal may hop as small polarons, which are left out.", "Coordinates of k are in the reciprocal axes of the conventional cell.", "The remaining notes are on the crystal's structure and ground state.", "In our tests on five chlorides and bromides, the gap in r²SCAN with a U was up to 1.5 eV too narrow.", "r²SCAN+U+rVV10 can choose the wrong magnetic order, or give one to a crystal that really has none.", "With a U, an order of the d orbitals can distort a crystal far more than it really does."], "caution": "Some of these results are doubtful; see the notes after them.", "structure": {"cell": {"a": 8.656, "b": 8.694, "c": 12.279}, "sites": [["K", "2a", 0, 0, 0], ["K", "2c", 0.5, 0.5, 0], ["K", "8k", 0.25, 0.25, 0.25], ["Fe", "2b", 0, 0.5, 0.5], ["Cl", "4i", 0, 0, 0.25], ["Cl", "4j", 0.5, 0, 0.2093], ["Cl", "8n", 0.2942, 0.2068, 0]], "relaxed_in": "r²SCAN+U+rVV10 (U = 2.5 eV on Fe)", "starting_structure": "a calculated one, made by putting other elements into a structure from the Materials Project or the Crystallography Open Database and relaxing it with the learned potential PET-OMat"}, "values": {"electron_mass_mₑ": 46, "electron_masses_by_direction_mₑ": {"along a": 23, "along b": "over 50", "along c": "over 50"}, "electron_density_of_states_mass_mₑ": 8.2, "effective_density_of_conduction_states_at_300_K_per_cm3": 5.9e+20, "conduction_bottom_at": "zone-boundary point k = (0, 0, 1)", "distance_to_the_next_conduction_band_of_its_spin_eV": 0.21, "distance_to_the_conduction_bottom_of_the_other_spin_eV": 0.6, "hole_mass_mₑ": "over 50", "hole_masses_by_direction_mₑ": {"along c": 46, "along a": "over 50", "along b": "over 50"}, "hole_density_of_states_mass_mₑ": 9.1, "effective_density_of_valence_states_at_300_K_per_cm3": 6.9e+20, "valence_top_at": "zone-boundary point k = (0, 0, 1)", "distance_to_the_next_valence_band_of_its_spin_eV": 1.45, "distance_to_the_valence_top_of_the_other_spin_eV": 0.86}, "ground_state": {"method": "r²SCAN+U+rVV10", "program": "dft", "energy_above_hull_meV_per_atom": 27, "magnetic_order": "ferromagnetic", "kind_of_order_is_decided_in_this_method": false}, "notes_on_the_results": {"notes": ["Electrons, whose edge lies at the zone-boundary point k = (0, 0, 1): 22.6 mₑ along a, 87 along b and 110 along c, with a harmonic mean of 46.4. Their density-of-states mass, that of one band with both spins which would hold as many carriers as all their valleys do, is 8.22 mₑ. At the edge's own wavevector, the next band of its spin lies 0.30 eV higher. Among the states within 0.1 eV of the edge, that vertical distance falls to about 0.21 eV. The other spin's edge lies about 0.60 eV higher.", "Holes, whose edge lies at the zone-boundary point k = (0, 0, 1): 45.7 mₑ along c, 74 along a and 94 along b, with a harmonic mean of 65. Their density-of-states mass, that of one band with both spins which would hold as many carriers as all their valleys do, is 9.07 mₑ. At the edge's own wavevector, the next band of its spin lies 1.47 eV lower. Among the states within 0.1 eV of the edge, that vertical distance falls to about 1.45 eV. The other spin's edge lies about 0.86 eV lower.", "The remaining notes are on the crystal's structure and ground state.", "The crystal's structure is within 0.1 Å of space group Fm-3m.", "The crystal's relaxation began in space group Fm-3m with 15 atoms in the primitive cell, and didn't keep that symmetry.", "The magnetic order is undecided, since the lowest states are too close to rank with confidence. The spins lie 8.7 Å or more apart and hardly couple, so they would be paramagnetic at all but the lowest temperatures."], "on_the_method": {"known_error": "We have no test on magnets or on bands as narrow as its electrons' and holes', whose masses depend strongly on the functional and the U, and whose real carriers often hop as small polarons."}}, "run_times": {"this_property": ["r²SCAN+U+rVV10 single point with band energies, 4 runs (15 atoms, 108 k-points, spin-polarised): from 23 s (bands at 32 k-points) to 72 s (bands at 320 k-points) on 16 vCPUs (Intel Xeon), summing to 3.1 min.", "BoltzTraP2, band interpolation and Boltzmann transport (15 atoms, 4 bands, 31 irreducible k-points): 3 s on 4 vCPUs (Intel Xeon).", "Together these used 50 vCPU-minutes."]}}